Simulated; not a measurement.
{"formula": "C16H12Cl2HgN4O2", "space_group": "P-1", "property": "Bader charges", "method": {"name": "r²SCAN+rVV10, with Bader's analysis of the density", "program": "our DFT code", "known_error": "In our tests on over 100 crystals, our DFT code's and VASP's mean charges of an element differed by 0.01 e in the median, and by about 0.3 e at most, in perchlorates, where our DFT code's match a calculation with all the electrons."}, "notes": ["Sites are numbered by element in the order of the structure's list, and are given only where an element's atoms differ by 0.05 e or more.", "A Bader charge is not an oxidation state: in a salt it's usually smaller, and in an alloy it also counts how the atoms share the space.", "Our own script averages the atoms' charges, and gives any maximum of the density on a bond between two like atoms of a non-metal or metalloid to those atoms.", "The values leave out spin–orbit coupling.", "The remaining notes are on the crystal's structure and ground state.", "In a crystal of molecules, the gap in r²SCAN+rVV10 was typically 35 to 45% narrower than by G₀W₀ in our tests."], "caution": "The crystal's structure or ground state is in some doubt; see the notes after the results.", "structure": {"cell": {"a": 3.819, "b": 7.923, "c": 13.275, "alpha": 94.04, "beta": 92.89, "gamma": 98.09}, "sites": [["Hg", "1a", 0, 0, 0], ["C", "2i", 0.1228, 0.5167, 0.2327], ["C", "2i", 0.0763, 0.6661, 0.1898], ["C", "2i", 0.0576, 0.2036, 0.7537], ["C", "2i", -0.0389, 0.5054, 0.6671], ["C", "2i", 0.2406, 0.9383, 0.7429], ["C", "2i", 0.146, 0.2288, 0.6532], ["C", "2i", 0.0956, 0.3799, 0.6099], ["C", "2i", 0.3497, 0.9557, 0.6401], ["O", "2i", 0.494, 0.8458, 0.5924], ["N", "2i", 0.1052, 0.0541, 0.7958], ["N", "2i", 0.2856, 0.1021, 0.5999], ["H", "2i", -0.0816, 0.6228, 0.6344], ["H", "2i", 0.2291, 0.4173, 0.1889], ["H", "2i", 0.1431, 0.6855, 0.1128], ["H", "2i", 0.2836, 0.8219, 0.7771], ["H", "2i", 0.1687, 0.3968, 0.5331], ["H", "2i", 0.3651, 0.1218, 0.5272], ["Cl", "2i", 0.4575, 0.2335, 0.0389]], "relaxed_in": "r²SCAN+rVV10", "starting_structure": "a measured one from the Crystallography Open Database"}, "values": {"mean_charges_e": {"Hg": 0.92, "C": 0.37, "O": -1.24, "N": -1.32, "H": 0.16, "Cl": -0.49}, "charges_of_unlike_sites_e": {"C1": -0.02, "C2": -0.02, "C3": 0.47, "C4": -0.02, "C5": 0.66, "C6": 0.43, "C7": 0.0, "C8": 1.45, "N1": -1.28, "N2": -1.37, "H1": 0.08, "H2": 0.08, "H3": 0.1, "H4": 0.12, "H5": 0.07, "H6": 0.53}, "mean_basin_volumes_Å3": {"Hg": 21.4, "C": 9.4, "O": 18.1, "N": 13.8, "H": 5.5, "Cl": 31.0}}, "ground_state": {"method": "r²SCAN+rVV10", "program": "our DFT code", "energy_above_hull_meV_per_atom": 230, "magnetic_order": "none"}, "notes_on_the_results": {"notes": ["The remaining notes are on the crystal's structure and ground state.", "The crystal's relaxation moved far from the starting structure.", "Its volume ends 5% smaller and its cell's b ends 8% shorter than in the measured structure from which it began. The calculation leaves out thermal and zero-point expansion."]}, "run_times": {"this_property": ["Our DFT code, r²SCAN+rVV10 single point with Bader charges (37 atoms, 108 k-points): 30 s on 16 vCPUs (AMD EPYC)."]}}